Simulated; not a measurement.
{"formula": "Hf(SO4)2", "space_group": "Pnma", "property": "band gap under pressure", "method": {"name": "r²SCAN, from cells of slightly less and more volume with the shape and atoms relaxed, at 0 K", "program": "dft", "known_error": "In our tests of r²SCAN on nine mostly stiff crystals without moments, the gap's dE/d ln V was on average 1.0 eV from the measured one and its dE/dP 7 meV per GPa, though a soft crystal's error per GPa can be many times that."}, "notes": ["The slopes leave out spin–orbit coupling, which can change them.", "The remaining notes are on the crystal's structure and ground state.", "The gap in r²SCAN is typically 20 to 30% too narrow, by our tests."], "caution": "Some of these results are doubtful; see the notes after them.", "values": {"gap_slope_with_pressure_meV_per_GPa": null, "gap_slope_with_log_volume_eV": null, "least_direct_gap_slope_with_log_volume_eV": -1.71, "hydrostatic_bulk_modulus_GPa": 87.8}, "structure": {"cell": {"a": 8.594, "b": 5.447, "c": 10.913}, "sites": [["Hf", "4c", 0.2448, 0.25, 0.1036], ["S", "4c", 0.1467, 0.25, 0.4072], ["S", "4c", 0.4986, 0.25, 0.6554], ["O", "4c", 0.07, 0.25, 0.9677], ["O", "4c", 0.1077, 0.25, 0.746], ["O", "4c", 0.2612, 0.25, 0.307], ["O", "4c", 0.4869, 0.25, 0.1428], ["O", "8d", 0.1057, 0.5327, 0.1621], ["O", "8d", 0.1674, 0.0287, 0.4825]], "relaxed_in": "r²SCAN", "starting_structure": "a calculated one from the Materials Cloud three-dimensional crystals database, as copied in the data set Massive Atomic Diversity"}, "ground_state": {"method": "r²SCAN", "program": "dft", "energy_above_hull_meV_per_atom": 0, "band_gap_eV": 4.98, "band_gap_with_spin_orbit_eV": 4.96, "magnetic_order": "none"}, "notes_on_the_results": {"notes": ["With 2% less and more volume (steps of 0.02 in ln V), and the shape and atoms relaxed, the pressure changes by +1.88 and −1.63 GPa, which is a bulk modulus of 87.8 GPa. Each 1% of volume changes a by 0.32%, b by 0.28% and c by 0.39%.", "The r²SCAN gap changes by +38 meV when squeezed and by −47 meV when stretched. Those make no single slope, as the bottom of the conduction bands moves to another k-point when squeezed. The squeezed side alone gives a dE/d ln V of −1.89 eV and the stretched side −2.35, and neither counts as a result.", "The least direct gap changes by +32 meV when squeezed and by −36 meV when stretched, so its dE/d ln V is −1.71 eV and its dE/dP is 19.5 meV per GPa."]}, "run_times": {"this_property": ["r²SCAN relaxation in a fixed cell, 8 runs (44 atoms, 90 k-points): from 34 s (3 steps) to 69 s (8 steps) on 16 vCPUs (AMD EPYC), summing to 6.9 min.", "r²SCAN single point with band energies, 3 runs (44 atoms, 24 k-points): from 24 s to 29 s (both of those: bands at 54 k-points) on 16 vCPUs (AMD EPYC), summing to 78 s.", "Together these used 2.2 vCPU-hours."]}}